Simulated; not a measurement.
{"formula": "K2Cu2OsO6", "space_group": "R-3m", "property": "band gap", "method": {"name": "HSE06, without phonons or spin–orbit coupling, but for the values that name the coupling", "program": "dft", "known_error": "In our one test on a compound with trivalent Cu, Ag or Au, the mixed-valent AgO, HSE06's gap was a few tenths of an eV narrower than the measured one, though it often overstates other metals' gaps between d levels."}, "notes": ["In our tests on eight semiconductors of Ru or Ir, HSE06's gaps were 0.3 eV wider than measured on average, and r²SCAN's were the nearer in six.", "If this gap lies between the filled and the empty d levels of Os and Cu, HSE06 may overstate it, since in pyrite it sets such levels over 1 eV farther apart than GW does (Zhang and Jiang, 2021, Front. Chem. 9, 747972).", "The change that spin–orbit coupling makes to the gap is from HSE06 made self-consistent with it.", "Coordinates of k are in the reciprocal axes of the conventional cell.", "The remaining notes are on the crystal's structure and ground state.", "r²SCAN binds monovalent Cu in oxides too weakly against divalent Cu and the metal, by about 0.1 eV for each Cu atom in our test against measurement. So it makes Cu₂O unstable against CuO and Cu, though the real one is stable.", "r²SCAN puts Cu's and Ag's filled d levels too high, so such a compound's gap is typically 0.8 to 1.5 eV too narrow, and can close."], "structure": {"cell": {"a": 5.794, "c": 15.802}, "sites": [["K", "6c", 0, 0, 0.2184], ["Cu", "6c", 0, 0, 0.4109], ["Os", "3a", 0, 0, 0], ["O", "18h", 0.1502, 0.8498, 0.0706]], "relaxed_in": "r²SCAN", "starting_structure": "a calculated one from the Alexandria database"}, "values": {"band_gap_eV": 0.55, "gap_type": "indirect", "valence_top_at": "zone-boundary point k = (0, 0, 1.5)", "conduction_bottom_at": "Γ", "least_direct_gap_eV": 0.6, "least_direct_gap_at": "Γ", "band_gap_with_spin_orbit_eV": 0.36, "least_direct_gap_with_spin_orbit_eV": 0.41}, "ground_state": {"method": "r²SCAN", "program": "dft", "energy_above_hull_meV_per_atom": 78, "band_gap_eV": 0.0, "band_gap_with_spin_orbit_eV": 0.0, "magnetic_order": "none"}, "notes_on_the_results": {"notes": ["The structure was relaxed as a metal's, since r²SCAN leaves it no gap.", "In hindsight, the test on AgO probably shows no error of HSE06's.", "The remaining notes are on the crystal's structure and ground state.", "Spin–orbit coupling takes the ground state's density of states at the Fermi level from 0.05 to 0.19 per eV per atom."]}, "run_times": {"this_property": ["HSE06 single point with band energies, 4 runs (11 atoms, 100 k-points): from 26 s (bands at 7 k-points) to 41 s (bands at 9 k-points) on 16 vCPUs (Intel Xeon), summing to 2.3 min.", "HSE06 single point (11 atoms, 100 k-points): 25 s on 16 vCPUs (Intel Xeon).", "HSE06+SOC single point (11 atoms, 100 k-points): 3.6 min on 16 vCPUs (Intel Xeon).", "HSE06+SOC single point with band energies (11 atoms, 100 k-points, bands at 3 k-points): 6.3 min on 16 vCPUs (Intel Xeon).", "Together these used 3.4 vCPU-hours."]}}